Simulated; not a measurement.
{"subject": "A step of wet etching: the Si–O bond of Si(OSiH₃)(OH)₂–OSiH₃, attacked in water by H₂SO₄, with 3 further water molecules", "context": "The cluster is a free molecule that stands for one site of SiO₂, with no lattice to hold it. The etchant is met in hot sulfuric acid. Clusters and etchants are crossed systematically, so this needn't be a workable etch, and one step's rate isn't a film's etch rate.", "cluster_smiles": "O[Si:1](O)(O[SiH3])[O:2][SiH3]", "etchant_smiles": "[OH:3]S(O)(=O)=O", "numbered_atoms": "1 is the centre, 2 leaves it, and 3 or an atom like it attacks. Protons on N, O, S and halogens are free to move, so the names are of the starting forms.", "total_charge": 0, "method": {"search": "A learned potential (OrbMol-v2), with a correction for the solvent that we fitted to DFT, searched at random for the complexes, intermediates and saddles, with protons passing directly or by way of the other molecules. It kept only paths on which the named etchant breaks the named bond, though a water may bind the centre too, and which leave the cluster's other bonds whole. So an attack by another of the molecules, on another bond or on a capping group may be faster. Most of that search ran on a quicker network that we taught to copy the potential, which then refined the lowest. All structures are closed shells, so no path by way of radicals, or of the solid's own electrons and holes, was searched.", "structures_and_vibrations": "B3LYP-D4 in PySCF, in a C-PCM continuum of water with SMD's radii (but at least 2 Å for metals), then converged the lowest candidates, followed each saddle downhill to both its ends by relaxations in short steps, and gave the vibrations, by differences of its forces. Its basis is def2-SVP on H to F, and def2-TZVP on heavier atoms without the main groups' f functions, with diffuse functions on N, chalcogens and halogens. Every structure, vibration and energy here is from DFT or beyond. ", "energies": "Final energies are single points by PySCF, in the def2-TZVPD basis with density fitting, in SMD's continuum of water at 25 °C, with SMD18's radii for Br and I and at least 2 Å for each metal. Elements past Kr have def2's scalar-relativistic core potentials, and there is no other relativity, no spin–orbit coupling and no counterpoise correction. The second continuum is C-PCM, with 1.2 times the van der Waals radii (1.32 Å for H, and at least 2.4 Å for metals) and no surface tensions. The values in a vacuum are on the same structures. There most ions with two or more negative charges don't bind their last electrons, which only the basis holds in. CCSD(T) is a composite estimate of its basis limit in a vacuum, with ωB97M-V's solvation energy added: Hartree–Fock in quadruple zeta, MP2's correlation extrapolated from triple and quadruple zeta (both by PySCF), and Psi4's DLPNO-CCSD(T) less its local MP2 in triple zeta, with its normal cut-offs, but for a tight one on pairs and looser ones on triples. The bases are jun-cc-pV(n+d)Z for H, B to F and Al to Cl, cc-pwCVnZ for the d block, and aug-cc-pwCVnZ less its highest diffuse shell for the heavier p block, with core potentials from Cu on. The d block's outer cores and the heavier p block's d shells are correlated, and other cores are frozen. On 14 small reactions of ours, the local approximation was 0.014 eV (0.6% of their mean size) from canonical CCSD(T) on average, and at most 0.04 eV (3%), and bound every complex a little too weakly.", "charges_and_bond_orders": "Charges, Wiberg's bond orders (both in intrinsic atomic orbitals) and frontier levels are ωB97M-V's in SMD. Atoms are numbered by their lines in that point's own structure, and angles are in degrees.", "free_energies": "A free energy adds to each method's energy the zero-point and thermal terms of a rigid rotor and harmonic oscillator, with Grimme's free-rotor entropy for soft modes, at 1 mol/L. Each state is the lowest arrangement that was found for it, with no symmetry number or entropy of conformers, so values are for one bond. Changes of conformer and of hydrogen bonds, the moves of protons away from an intermediate's centre or within the reactants' and products' complexes, and a metal's uptake of water are all taken to be fast.", "barriers_and_rates": "The barrier is the largest rise in free energy along the path, from the separate reactants, their complex, or any intermediate that is reached before that rise's top. B3LYP-D4, with estimated thermal terms, judges which minima off the path are so reached. But where such a minimum seemed deep enough to raise the barrier, and its way in lay within about 30 kJ/mol of that top, ωB97M-V at 25 °C settles it for all methods. Every method's barrier is along the path that is lowest by ωB97M-V, which needn't be its own lowest. Rates are Eyring's, with no tunnelling or recrossing. The continuum is that of pure water at 25 °C at every temperature, which is a rough stand-in for a hot or concentrated bath, and its own entropy is counted in the energy. Bringing molecules together costs a gas's entropy here, so a barrier from the separate reactants probably grows too fast with temperature, by roughly 15 kJ/mol in 100 K, and these rates give no reliable activation energy."}, "known_errors": "These calculations missed their check against measurements, in every method. On 31 measured rates of molecules in water, ωB97M-V's barriers are 13 kJ/mol (17%) off on average, which is over a hundredfold in rate. It orders 49 of 53 clearly different pairs of molecules' rates rightly, but its differences are about as far off as the measured ones are large. Against 19 etch rates of Si, Ge and their compounds, each taken as one site's barrier, it's 27 kJ/mol (30%) off, and orders only 16 of 21 clear pairs rightly, so it doesn't predict selectivities. Its 22 activation energies are 30 kJ/mol (51%) too low on average. No molecule tested an oxidation, fluoride's attack on Si, or any bond of Si or Ge but Si–O, and nothing tested HfO₂, ZrO₂, a low-k film or any III–V compound but AlN. For Si–O bonds, ωB97M-V's barriers are 13 kJ/mol (19%) too high on average for four methylsiloxanes with H₃O⁺ and OH⁻, but 30 (30%) too low against six etch rates of silica. In our own tests, three new searches in place of the one, with an earlier and less thorough way of following them up, moved 102 barriers by 4 kJ/mol (6%) on average, 13 of them by over 10, and by at most 26. Converging and vibrating the structures again in a triple-zeta basis on every atom moved 21 smaller cases' barriers by 1.2 kJ/mol (1.4%) on average, and by at most 4. The forces leave out the grid's response. Adding it, on a finer grid, moved 34 structures' free energies by 0.3 kJ/mol on average (0.4% of a typical barrier), and by at most 3.", "separate_reactants": {"about": "The zero of every level is the cluster alone at 1 mol/L, and the etchant together with its waters at 1 mol/L, each in the continuum. That leaves out the coming together of HSO₄⁻ and H₃O⁺ from a dilute bath, whose free energy is +21 kJ/mol by ωB97M-V at 1 mol/L, from three waters round each.", "cluster": {"centre": "Si2", "centre's_charge": 1.96, "centre's_neighbours": [{"atoms": "Si2–O6", "group": "O(Si), which leaves", "length_ang": 1.619, "bond_order": 0.73, "charge": -1.02, "hydrogen_bonds_accepted": 0}, {"atoms": "Si2–O1", "group": "OH", "length_ang": 1.633, "bond_order": 0.76, "charge": -0.91, "hydrogen_bonds_accepted": 0, "angle_from_the_leaving_atom": 105}, {"atoms": "Si2–O3", "group": "OH", "length_ang": 1.636, "bond_order": 0.75, "charge": -0.91, "hydrogen_bonds_accepted": 0, "angle_from_the_leaving_atom": 112}, {"atoms": "Si2–O4", "group": "O(Si)", "length_ang": 1.619, "bond_order": 0.72, "charge": -1.02, "hydrogen_bonds_accepted": 0, "angle_from_the_leaving_atom": 111}], "highest_filled_eV": -11.099, "lowest_empty_eV": 0.637, "imaginary_modes_counted_as_real_per_cm": ["16i"]}, "etchant_with_its_waters": {"molecules": "HSO₄⁻ + H₃O⁺ + 2 H₂O", "highest_filled_eV": -10.471, "imaginary_modes_counted_as_real_per_cm": ["7i"]}}, "mechanism": "associative: the centre takes a new group, and the bond breaks afterwards", "lowest_path_found": [{"point": "the reactants' complex", "molecules": "Si₃H₈O₄ + HSO₄⁻ + H₃O⁺ + 2 H₂O", "free_energy_at_25_C_kJ_per_mol": {"ωB97M-V": 15.1, "PBE0-D3(BJ)": 8.1, "r²SCAN-D4": 10.7, "LC-ωPBE-D3(BJ)": 14.3, "ωB97M-V in C-PCM": 11.9}, "energy_without_thermal_terms_by_ωB97M-V_kJ_per_mol": -55.6, "centre": "Si2", "centre's_charge": 1.95, "centre's_neighbours": [{"atoms": "Si2–O6", "group": "O(Si), which leaves", "length_ang": 1.614, "bond_order": 0.74, "charge": -1.01, "hydrogen_bonds_accepted": 0}, {"atoms": "Si2–O1", "group": "OH", "length_ang": 1.639, "bond_order": 0.73, "charge": -0.9, "hydrogen_bonds_accepted": 1, "angle_from_the_leaving_atom": 111}, {"atoms": "Si2–O3", "group": "OH", "length_ang": 1.644, "bond_order": 0.72, "charge": -0.89, "hydrogen_bonds_accepted": 1, "angle_from_the_leaving_atom": 106}, {"atoms": "Si2–O4", "group": "O(Si)", "length_ang": 1.61, "bond_order": 0.75, "charge": -1.01, "hydrogen_bonds_accepted": 0, "angle_from_the_leaving_atom": 111}]}, {"point": "saddle 1", "what": "Between the two ends of its descents, Si2–O10 forms, H25 moves from O13 to O6 and H29 moves from O11 to O14.", "unstable_mode_per_cm": "585i", "that_mode_mostly_changes": ["O11–H29", "O14–H29"], "free_energy_at_25_C_kJ_per_mol": {"ωB97M-V": 70.3, "PBE0-D3(BJ)": 68.6, "r²SCAN-D4": 62.3, "LC-ωPBE-D3(BJ)": 69.1, "ωB97M-V in C-PCM": 73.9}, "energy_without_thermal_terms_by_ωB97M-V_kJ_per_mol": -1.9, "centre": "Si2", "centre's_charge": 1.86, "centre's_neighbours": [{"atoms": "Si2–O6", "group": "O(Si), which leaves", "length_ang": 1.745, "bond_order": 0.53, "charge": -0.97, "hydrogen_bonds_accepted": 1}, {"atoms": "Si2–O1", "group": "OH", "length_ang": 1.646, "bond_order": 0.76, "charge": -0.92, "hydrogen_bonds_accepted": 0, "angle_from_the_leaving_atom": 93}, {"atoms": "Si2–O3", "group": "OH", "length_ang": 1.673, "bond_order": 0.69, "charge": -0.87, "hydrogen_bonds_accepted": 1, "angle_from_the_leaving_atom": 92}, {"atoms": "Si2–O4", "group": "O(Si)", "length_ang": 1.641, "bond_order": 0.69, "charge": -1.01, "hydrogen_bonds_accepted": 0, "angle_from_the_leaving_atom": 94}, {"atoms": "Si2–O10", "group": "O(S)", "length_ang": 2.016, "bond_order": 0.35, "charge": -0.95, "hydrogen_bonds_accepted": 0, "angle_from_the_leaving_atom": 177}], "other_changing_bonds": [{"atoms": "O6–H25", "length_ang": 1.444, "bond_order": 0.23}, {"atoms": "O11–H29", "length_ang": 1.228, "bond_order": 0.41}, {"atoms": "O13–H25", "length_ang": 1.061, "bond_order": 0.59}, {"atoms": "O14–H29", "length_ang": 1.188, "bond_order": 0.43}]}, {"point": "intermediate 1", "what": "an adduct", "molecules": "Si₃H₉SO₈⁻ + H₃O⁺ + 2 H₂O", "free_energy_at_25_C_kJ_per_mol": {"ωB97M-V": 63.8, "PBE0-D3(BJ)": 66.6, "r²SCAN-D4": 64.5, "LC-ωPBE-D3(BJ)": 64.2, "ωB97M-V in C-PCM": 65.0}, "energy_without_thermal_terms_by_ωB97M-V_kJ_per_mol": -18.9, "centre": "Si2", "centre's_charge": 1.87, "centre's_neighbours": [{"atoms": "Si2–O6", "group": "OH(Si), which leaves", "length_ang": 1.906, "bond_order": 0.38, "charge": -0.82, "hydrogen_bonds_accepted": 0}, {"atoms": "Si2–O1", "group": "OH", "length_ang": 1.674, "bond_order": 0.68, "charge": -0.87, "hydrogen_bonds_accepted": 1, "angle_from_the_leaving_atom": 87}, {"atoms": "Si2–O3", "group": "OH", "length_ang": 1.65, "bond_order": 0.75, "charge": -0.91, "hydrogen_bonds_accepted": 0, "angle_from_the_leaving_atom": 87}, {"atoms": "Si2–O4", "group": "O(Si)", "length_ang": 1.641, "bond_order": 0.69, "charge": -1.01, "hydrogen_bonds_accepted": 0, "angle_from_the_leaving_atom": 85}, {"atoms": "Si2–O11", "group": "O(S)", "length_ang": 1.792, "bond_order": 0.52, "charge": -0.95, "hydrogen_bonds_accepted": 0, "angle_from_the_leaving_atom": 176}]}, {"point": "saddle 2", "what": "Between the two ends of its descents, Si2–O6 breaks.", "unstable_mode_per_cm": "109i", "that_mode_mostly_changes": ["Si2–O6"], "free_energy_at_25_C_kJ_per_mol": {"ωB97M-V": 69.2, "PBE0-D3(BJ)": 72.8, "r²SCAN-D4": 70.3, "LC-ωPBE-D3(BJ)": 72.1, "ωB97M-V in C-PCM": 68.2}, "energy_without_thermal_terms_by_ωB97M-V_kJ_per_mol": -5.8, "centre": "Si2", "centre's_charge": 1.91, "centre's_neighbours": [{"atoms": "Si2–O6", "group": "OH(Si), which leaves", "length_ang": 2.367, "bond_order": 0.17, "charge": -0.86, "hydrogen_bonds_accepted": 0}, {"atoms": "Si2–O1", "group": "OH", "length_ang": 1.63, "bond_order": 0.76, "charge": -0.88, "hydrogen_bonds_accepted": 0, "angle_from_the_leaving_atom": 78}, {"atoms": "Si2–O3", "group": "OH", "length_ang": 1.654, "bond_order": 0.71, "charge": -0.86, "hydrogen_bonds_accepted": 1, "angle_from_the_leaving_atom": 79}, {"atoms": "Si2–O4", "group": "O(Si)", "length_ang": 1.613, "bond_order": 0.74, "charge": -1.01, "hydrogen_bonds_accepted": 0, "angle_from_the_leaving_atom": 80}, {"atoms": "Si2–O10", "group": "O(S)", "length_ang": 1.714, "bond_order": 0.61, "charge": -0.95, "hydrogen_bonds_accepted": 0, "angle_from_the_leaving_atom": 176}]}, {"point": "the products' complex", "molecules": "Si₂H₅SO₇⁻ + SiH₄O + H₃O⁺ + 2 H₂O", "free_energy_at_25_C_kJ_per_mol": {"ωB97M-V": 38.7, "PBE0-D3(BJ)": 34.6, "r²SCAN-D4": 35.0, "LC-ωPBE-D3(BJ)": 37.4, "ωB97M-V in C-PCM": 34.0}, "energy_without_thermal_terms_by_ωB97M-V_kJ_per_mol": -28.1, "centre": "Si2", "centre's_charge": 1.95, "centre's_neighbours": [{"atoms": "Si2–O6", "group": "OH(Si), which leaves", "length_ang": 4.186, "bond_order": 0, "charge": -0.88, "hydrogen_bonds_accepted": 1}, {"atoms": "Si2–O1", "group": "OH", "length_ang": 1.628, "bond_order": 0.75, "charge": -0.88, "hydrogen_bonds_accepted": 1}, {"atoms": "Si2–O3", "group": "OH", "length_ang": 1.623, "bond_order": 0.78, "charge": -0.9, "hydrogen_bonds_accepted": 0}, {"atoms": "Si2–O4", "group": "O(Si)", "length_ang": 1.607, "bond_order": 0.76, "charge": -1.01, "hydrogen_bonds_accepted": 0}, {"atoms": "Si2–O11", "group": "O(S)", "length_ang": 1.663, "bond_order": 0.66, "charge": -0.95, "hydrogen_bonds_accepted": 0}]}], "barrier": {"at_25_C_kJ_per_mol": {"ωB97M-V": 70.3, "PBE0-D3(BJ)": 72.8, "r²SCAN-D4": 70.3, "LC-ωPBE-D3(BJ)": 72.1, "ωB97M-V in C-PCM": 73.9}, "range_over_the_methods_kJ_per_mol": 3.6, "that_range_as_percent_of_ωB97M-V's_barrier": 5, "by_ωB97M-V_it_runs": "from the separate reactants to saddle 1", "its_parts_by_ωB97M-V_kJ_per_mol": {"energy_in_a_vacuum": -29.7, "the_continuum": 27.8, "zero_point_energy": 7.4, "thermal_enthalpy": -5.3, "minus_T_times_entropy": 70.0}, "the_same_rise_by_the_structures'_B3LYP-D4_kJ_per_mol": 68.4}, "rates": [{"celsius": 25, "barrier_by_ωB97M-V_kJ_per_mol": 70.3, "log10_of_the_rate_per_second_with_1_mol_per_L_of_etchant_with_its_parts_together": {"ωB97M-V": 0.5, "PBE0-D3(BJ)": 0.0, "r²SCAN-D4": 0.5, "LC-ωPBE-D3(BJ)": 0.2, "ωB97M-V in C-PCM": -0.2}}, {"celsius": 80, "barrier_by_ωB97M-V_kJ_per_mol": 82.9, "log10_of_the_rate_per_second_with_1_mol_per_L_of_etchant_with_its_parts_together": {"ωB97M-V": 0.6, "PBE0-D3(BJ)": 0.4, "r²SCAN-D4": 0.7, "LC-ωPBE-D3(BJ)": 0.5, "ωB97M-V in C-PCM": 0.1}}, {"celsius": 160, "barrier_by_ωB97M-V_kJ_per_mol": 101.3, "log10_of_the_rate_per_second_with_1_mol_per_L_of_etchant_with_its_parts_together": {"ωB97M-V": 0.7, "PBE0-D3(BJ)": 0.7, "r²SCAN-D4": 1.0, "LC-ωPBE-D3(BJ)": 0.8, "ωB97M-V in C-PCM": 0.3}}], "another_path": {"mechanism": "associative: the centre takes a new group, and the bond breaks afterwards", "points": ["the reactants' complex", {"point": "saddle 3", "what": "Between the two ends of its descents, Si2–O12 forms.", "unstable_mode_per_cm": "74i", "that_mode_mostly_changes": ["Si2–O12"], "free_energy_at_25_C_kJ_per_mol": {"ωB97M-V": 74.6, "PBE0-D3(BJ)": 80.8, "r²SCAN-D4": 74.5, "LC-ωPBE-D3(BJ)": 77.5, "ωB97M-V in C-PCM": 69.2}, "energy_without_thermal_terms_by_ωB97M-V_kJ_per_mol": 2.1, "centre": "Si2", "centre's_charge": 1.87, "centre's_neighbours": [{"atoms": "Si2–O6", "group": "O(Si), which leaves", "length_ang": 1.704, "bond_order": 0.6, "charge": -1.01, "hydrogen_bonds_accepted": 1}, {"atoms": "Si2–O1", "group": "OH", "length_ang": 1.653, "bond_order": 0.74, "charge": -0.9, "hydrogen_bonds_accepted": 0, "angle_from_the_leaving_atom": 97}, {"atoms": "Si2–O3", "group": "OH", "length_ang": 1.666, "bond_order": 0.7, "charge": -0.86, "hydrogen_bonds_accepted": 1, "angle_from_the_leaving_atom": 96}, {"atoms": "Si2–O4", "group": "O(Si)", "length_ang": 1.631, "bond_order": 0.71, "charge": -1.01, "hydrogen_bonds_accepted": 0, "angle_from_the_leaving_atom": 100}, {"atoms": "Si2–O12", "group": "O(S)", "length_ang": 2.13, "bond_order": 0.27, "charge": -0.94, "hydrogen_bonds_accepted": 0, "angle_from_the_leaving_atom": 177}]}, {"point": "intermediate 2", "what": "an adduct", "molecules": "Si₃H₉SO₈⁻ + H₃O⁺ + 2 H₂O", "free_energy_at_25_C_kJ_per_mol": {"ωB97M-V": 71.9, "PBE0-D3(BJ)": 76.6, "r²SCAN-D4": 69.8, "LC-ωPBE-D3(BJ)": 73.3, "ωB97M-V in C-PCM": 65.3}, "energy_without_thermal_terms_by_ωB97M-V_kJ_per_mol": 1.2, "centre": "Si2", "centre's_charge": 1.86, "centre's_neighbours": [{"atoms": "Si2–O6", "group": "O(Si), which leaves", "length_ang": 1.727, "bond_order": 0.57, "charge": -1.01, "hydrogen_bonds_accepted": 1}, {"atoms": "Si2–O1", "group": "OH", "length_ang": 1.66, "bond_order": 0.73, "charge": -0.9, "hydrogen_bonds_accepted": 0, "angle_from_the_leaving_atom": 95}, {"atoms": "Si2–O3", "group": "OH", "length_ang": 1.674, "bond_order": 0.69, "charge": -0.87, "hydrogen_bonds_accepted": 1, "angle_from_the_leaving_atom": 94}, {"atoms": "Si2–O4", "group": "O(Si)", "length_ang": 1.64, "bond_order": 0.69, "charge": -1.01, "hydrogen_bonds_accepted": 0, "angle_from_the_leaving_atom": 97}, {"atoms": "Si2–O12", "group": "O(S)", "length_ang": 1.988, "bond_order": 0.34, "charge": -0.93, "hydrogen_bonds_accepted": 0, "angle_from_the_leaving_atom": 177}]}, {"point": "saddle 4", "what": "Between the two ends of its descents, H25 moves from O13 to O6.", "unstable_mode_per_cm": "315i", "that_mode_mostly_changes": ["O6–H25", "O13–H25"], "free_energy_at_25_C_kJ_per_mol": {"ωB97M-V": 84.6, "PBE0-D3(BJ)": 82.4, "r²SCAN-D4": 77.8, "LC-ωPBE-D3(BJ)": 83.2, "ωB97M-V in C-PCM": 90.9}, "energy_without_thermal_terms_by_ωB97M-V_kJ_per_mol": 2.0, "centre": "Si2", "centre's_charge": 1.86, "centre's_neighbours": [{"atoms": "Si2–O6", "group": "O(Si), which leaves", "length_ang": 1.79, "bond_order": 0.48, "charge": -0.93, "hydrogen_bonds_accepted": 1}, {"atoms": "Si2–O1", "group": "OH", "length_ang": 1.664, "bond_order": 0.72, "charge": -0.89, "hydrogen_bonds_accepted": 1, "angle_from_the_leaving_atom": 90}, {"atoms": "Si2–O3", "group": "OH", "length_ang": 1.682, "bond_order": 0.68, "charge": -0.88, "hydrogen_bonds_accepted": 1, "angle_from_the_leaving_atom": 90}, {"atoms": "Si2–O4", "group": "O(Si)", "length_ang": 1.643, "bond_order": 0.69, "charge": -1.01, "hydrogen_bonds_accepted": 0, "angle_from_the_leaving_atom": 91}, {"atoms": "Si2–O10", "group": "O(S)", "length_ang": 1.886, "bond_order": 0.45, "charge": -0.95, "hydrogen_bonds_accepted": 0, "angle_from_the_leaving_atom": 178}], "other_changing_bonds": [{"atoms": "O6–H25", "length_ang": 1.276, "bond_order": 0.35}, {"atoms": "O13–H25", "length_ang": 1.151, "bond_order": 0.48}]}, "intermediate 1", "saddle 2", "the products' complex"], "barrier_at_25_C_kJ_per_mol": {"ωB97M-V": 84.6, "PBE0-D3(BJ)": 82.4, "r²SCAN-D4": 77.8, "LC-ωPBE-D3(BJ)": 83.2, "ωB97M-V in C-PCM": 90.9}}, "net_reaction": {"about": "That bond's reaction with the neutral reagent, between separate molecules in the continuum with no explicit water, each at 1 mol/L but for water, which is pure. Against eight measured equilibria, ωB97M-V's net reactions are 28 kJ/mol (109%) too favourable for the four in which HF replaces a borate's OH, and 6 (47%) off on average for the rest.", "smiles": "O=S(=O)(O)O + O[Si](O)(O[SiH3])O[SiH3] >> O=S(=O)(O)O[Si](O)(O)O[SiH3] + O[SiH3]", "free_energy_at_25_C_kJ_per_mol": {"ωB97M-V": 21.0, "PBE0-D3(BJ)": 22.1, "r²SCAN-D4": 21.6, "LC-ωPBE-D3(BJ)": 21.7, "CCSD(T)": 21.8, "ωB97M-V in C-PCM": 21.3}, "energy_without_thermal_terms_by_ωB97M-V_kJ_per_mol": 13.1}, "other_saddles_or_held_points": {"about": "These are the structures' own B3LYP-D4 energies, with no thermal terms, above the reactants' complex. None is on the paths above.", "list": [{"between": ["the reactants' complex", "an adduct"], "is_a_saddle": true, "energy_kJ_per_mol": 57.6, "changing_bonds_ang": ["Si–O 2.17", "O–H 1.07", "O–H 1.04", "O–H 1.51", "O–H 1.42"]}, {"between": ["an adduct", "an adduct"], "is_a_saddle": true, "energy_kJ_per_mol": 76.0, "changing_bonds_ang": ["O–H 1.22", "O–H 1.20"]}, {"between": ["intermediate 1", "an adduct"], "is_a_saddle": true, "energy_kJ_per_mol": 79.6, "changing_bonds_ang": ["O–H 1.12", "O–H 1.63", "O–H 1.32"]}, {"between": ["the products' complex", "an adduct"], "is_a_saddle": true, "energy_kJ_per_mol": 84.7, "changing_bonds_ang": ["Si–O 1.92", "O–H 1.20", "O–H 1.22"]}]}, "starts_in_the_search": 9681, "series": ["Si–OSiH₃, with OH or OSiH₃ on the centre, in which what changes is the number of OSiH₃ groups on the centre", "Si(OSiH₃)–OSiH₃, with OH or F on the centre, in which what changes is the number of F groups on the centre", "Si(OSiH₃)(OH)₂–OSiH₃ with each etchant"], "structures_ang": {"the separate cluster": ["O -2.441 0.734 0.450", "Si -0.810 0.674 0.385", "O -0.113 2.071 0.872", "O -0.294 0.429 -1.129", "Si 0.935 0.482 -2.228", "O -0.396 -0.566 1.340", "Si 0.429 -1.984 1.510", "H -2.897 1.464 0.005", "H -0.295 2.407 1.763", "H 0.892 1.777 -2.947", "H 2.237 0.339 -1.533", "H 0.745 -0.633 -3.183", "H 1.373 -1.848 2.644", "H 1.174 -2.278 0.263", "H -0.540 -3.069 1.789"], "the reactants' complex": ["O 0.442 -1.519 0.397", "Si -0.591 -0.478 1.129", "O -0.327 1.060 0.613", "O -2.086 -0.964 0.783", "Si -3.256 -1.519 -0.240", "O -0.352 -0.471 2.725", "Si 0.313 0.206 4.074", "O 2.861 -0.339 0.459", "S 3.098 1.012 -0.059", "O 2.146 1.989 0.762", "O 4.427 1.519 0.203", "O 2.702 1.134 -1.471", "O 0.613 0.358 -2.803", "O 0.019 -2.029 -2.244", "O -1.361 1.756 -1.786", "H 1.384 -1.211 0.377", "H -0.732 1.356 -0.243", "H -4.543 -1.495 0.490", "H -3.329 -0.634 -1.428", "H -2.933 -2.901 -0.660", "H 0.224 1.683 3.988", "H -0.444 -0.283 5.247", "H 1.733 -0.204 4.179", "H 0.178 -2.019 -1.268", "H 1.187 1.692 0.702", "H -0.166 0.911 -2.476", "H 1.416 0.620 -2.245", "H 0.390 -0.644 -2.611", "H 0.629 -2.689 -2.609", "H -2.251 1.407 -1.967", "H -1.393 2.699 -2.019"], "saddle 1": ["O -0.659 -0.622 -1.251", "Si -0.551 0.462 -0.016", "O 0.731 0.360 1.054", "O -1.522 1.783 0.050", "Si -1.643 3.305 -0.572", "O -1.586 -0.490 1.018", "Si -2.925 0.033 1.855", "O 1.251 0.261 -3.049", "S 1.758 1.263 -2.105", "O 0.645 1.628 -1.145", "O 2.860 0.630 -1.263", "O 2.270 2.472 -2.717", "O -0.844 -2.865 1.266", "O 2.974 -1.758 -0.925", "O 1.618 -2.165 1.332", "H -0.108 -0.450 -2.042", "H 1.523 0.849 0.784", "H -1.690 3.280 -2.053", "H -2.920 3.857 -0.060", "H -0.529 4.166 -0.114", "H -3.371 -1.134 2.653", "H -2.588 1.149 2.768", "H -4.015 0.438 0.939", "H 2.482 -2.000 -0.085", "H -1.213 -1.878 1.145", "H -1.063 -3.376 0.465", "H 0.176 -2.761 1.309", "H 2.553 -2.249 -1.652", "H 2.873 -0.590 -1.120", "H 1.369 -1.205 1.415", "H 2.145 -2.391 2.116"], "intermediate 1": ["O 1.280 -0.075 -0.462", "Si -0.313 0.438 -0.474", "O -1.394 -0.444 0.407", "O -0.670 1.924 -1.072", "Si -1.132 2.607 -2.506", "O 0.065 1.374 1.143", "Si 0.097 3.069 1.305", "O -1.036 -1.955 -3.792", "S -0.441 -1.809 -2.478", "O 1.018 -1.981 -2.461", "O -0.704 -0.326 -2.047", "O -1.096 -2.648 -1.452", "O 0.256 -3.581 0.727", "O 0.477 -0.152 3.248", "O 1.732 -1.708 1.517", "H 1.503 -0.658 -1.222", "H -1.708 -1.242 -0.054", "H -1.215 4.065 -2.260", "H -2.458 2.096 -2.923", "H -0.129 2.337 -3.561", "H -1.252 3.630 1.111", "H 0.538 3.268 2.704", "H 1.082 3.635 0.367", "H -0.209 -3.275 -0.092", "H 0.996 0.248 3.966", "H 1.128 -2.518 1.217", "H 0.761 -4.368 0.467", "H -0.339 -0.482 3.660", "H 0.208 0.818 1.972", "H 1.670 -1.039 0.757", "H 1.287 -1.249 2.289"], "saddle 2": ["O -1.762 2.042 0.737", "Si -0.478 1.250 0.120", "O 0.902 1.150 1.026", "O -0.775 -0.077 -0.747", "Si -1.131 -0.747 -2.207", "O -1.176 -0.208 1.849", "Si -2.547 -0.001 2.773", "O 1.588 1.236 -2.521", "S 1.409 2.499 -1.798", "O -0.001 2.392 -1.066", "O 2.388 2.658 -0.717", "O 1.288 3.652 -2.665", "O -0.112 -2.663 1.268", "O 2.739 -1.034 -1.508", "O 2.033 -1.207 0.902", "H -1.914 2.943 0.414", "H 1.616 1.734 0.678", "H 0.006 -1.586 -2.648", "H -2.330 -1.600 -2.032", "H -1.415 0.304 -3.210", "H -2.669 -1.176 3.671", "H -2.389 1.230 3.575", "H -3.762 0.088 1.930", "H 2.336 -0.204 -1.865", "H -0.867 -1.129 1.668", "H -0.482 -3.110 0.488", "H -0.077 -3.336 1.966", "H 2.362 -1.749 -2.046", "H 2.324 -1.190 -0.108", "H 1.271 -1.861 1.008", "H 1.625 -0.298 1.065"], "the products' complex": ["O 0.333 0.492 -1.244", "Si -0.518 -0.891 -1.116", "O 0.003 -2.064 -2.110", "O -2.080 -0.681 -1.430", "Si -3.451 0.228 -1.246", "O 2.501 -0.701 1.777", "Si 3.068 -1.984 0.869", "O -2.036 -2.090 2.010", "S -1.044 -1.057 1.812", "O -1.611 0.273 1.596", "O -0.290 -1.432 0.439", "O 0.038 -1.073 2.794", "O -0.235 2.171 -3.158", "O -0.051 2.483 2.046", "O 1.806 1.535 0.616", "H 0.129 1.131 -1.998", "H 2.175 0.723 1.095", "H -4.201 0.150 -2.520", "H -3.088 1.633 -0.958", "H -4.266 -0.335 -0.148", "H 2.654 -1.837 -0.548", "H 2.538 -3.253 1.420", "H 4.545 -1.950 0.950", "H -0.179 1.764 -4.038", "H 0.160 2.570 2.990", "H 1.103 1.970 1.252", "H -1.156 2.467 -3.080", "H -0.683 1.728 1.981", "H 1.627 -0.841 2.228", "H 1.264 1.159 -0.155", "H 0.946 -2.289 -2.127"], "saddle 3": ["O -1.504 0.958 -0.555", "Si 0.095 0.602 -0.336", "O 0.571 -0.958 0.000", "O 1.083 1.785 0.196", "Si 1.606 2.500 1.587", "O 0.535 0.587 -1.983", "Si 1.639 1.419 -2.881", "O -0.672 -1.040 3.537", "S -1.508 -0.315 2.420", "O -2.502 0.454 3.130", "O -2.065 -1.359 1.557", "O -0.531 0.534 1.698", "O -2.564 -2.064 -0.893", "O 1.440 -1.917 2.379", "O -1.111 -1.468 -2.822", "H -1.737 1.106 -1.484", "H 0.970 -1.407 -0.761", "H 2.156 1.498 2.529", "H 2.686 3.434 1.190", "H 0.520 3.269 2.237", "H 1.345 2.873 -2.869", "H 3.014 1.197 -2.370", "H 1.544 0.910 -4.270", "H 0.199 -1.426 3.138", "H -2.285 -1.696 0.007", "H -1.906 -1.782 -1.690", "H -3.451 -1.712 -1.089", "H 1.253 -1.574 1.469", "H 2.225 -1.433 2.682", "H -0.464 -0.736 -2.668", "H -0.581 -2.239 -3.084"], "intermediate 2": ["O -1.514 0.952 -0.529", "Si 0.083 0.584 -0.261", "O 0.589 -0.988 0.017", "O 1.107 1.782 0.191", "Si 1.621 2.552 1.554", "O 0.510 0.559 -1.935", "Si 1.595 1.418 -2.826", "O -0.661 -0.988 3.521", "S -1.483 -0.284 2.392", "O -2.448 0.545 3.069", "O -2.055 -1.328 1.547", "O -0.471 0.528 1.648", "O -2.547 -2.090 -0.920", "O 1.372 -2.009 2.383", "O -1.101 -1.453 -2.816", "H -1.718 1.087 -1.466", "H 0.991 -1.401 -0.762", "H 2.191 1.591 2.528", "H 2.683 3.494 1.128", "H 0.522 3.318 2.188", "H 1.282 2.869 -2.805", "H 2.980 1.217 -2.331", "H 1.504 0.923 -4.220", "H 0.190 -1.436 3.126", "H -2.280 -1.708 -0.029", "H -1.885 -1.786 -1.730", "H -3.445 -1.766 -1.116", "H 1.217 -1.657 1.468", "H 2.193 -1.590 2.688", "H -0.461 -0.720 -2.619", "H -0.561 -2.216 -3.081"], "saddle 4": ["O -0.355 -0.470 -1.192", "Si -0.281 0.539 0.129", "O 0.879 0.252 1.312", "O -1.308 1.813 0.280", "Si -1.413 3.372 -0.256", "O -1.421 -0.524 1.010", "Si -2.952 -0.094 1.528", "O 1.409 0.683 -2.883", "S 2.035 1.439 -1.784", "O 0.930 1.696 -0.737", "O 3.092 0.623 -1.125", "O 2.548 2.735 -2.189", "O -0.671 -2.797 1.415", "O 2.674 -1.461 0.263", "O 0.799 -2.903 -0.775", "H 0.151 -0.162 -1.978", "H 1.581 0.921 1.329", "H -1.343 3.435 -1.734", "H -2.734 3.872 0.191", "H -0.348 4.213 0.339", "H -3.506 -1.330 2.130", "H -2.897 0.968 2.556", "H -3.804 0.323 0.393", "H 2.889 -0.681 -0.388", "H -1.025 -1.714 1.243", "H -0.087 -3.036 0.633", "H -0.111 -2.825 2.211", "H 2.047 -1.026 0.907", "H 2.093 -2.138 -0.229", "H 0.294 -2.133 -1.139", "H 0.835 -3.588 -1.461"]}, "run_times": ["search by a learned potential (OrbMol-v2) plus a model of solvation (31 atoms): 1,106 s on 32 vCPUs (AMD EPYC).", "convergence of saddles, with the descents to their ends, by B3LYP-D4 in C-PCM water, in PySCF, 8 runs (31 atoms): 269 to 2,976 s each on 16 vCPUs (AMD EPYC).", "relaxation of the lowest candidates by B3LYP-D4 in C-PCM water, in PySCF, 7 runs (31 atoms): 58 to 834 s each on 16 vCPUs (AMD EPYC, Intel Xeon).", "vibrations by B3LYP-D4 in C-PCM water, in PySCF, 9 runs (31 atoms): 1,024 to 2,147 s each on 32 vCPUs (AMD EPYC, Intel Xeon).", "def2-TZVPD single points in PySCF, in four functionals in SMD water, and in ωB97M-V also in C-PCM and a vacuum, 14 runs (31 atoms): 738 to 1,781 s each on 8 vCPUs (AMD EPYC, Intel Xeon).", "search by a learned potential (OrbMol-v2) plus a model of solvation, 5 runs (15 to 16 atoms): 133 to 413 s each on 16 vCPUs (AMD EPYC, Intel Xeon).", "relaxation of the lowest candidates by B3LYP-D4 in C-PCM water, in PySCF, 5 runs (6 to 16 atoms): 17 to 315 s each on 4 vCPUs (AMD EPYC, Intel Xeon).", "vibrations by B3LYP-D4 in C-PCM water, in PySCF, 4 runs (15 to 16 atoms): 145 to 241 s each on 16 vCPUs (AMD EPYC, Intel Xeon).", "def2-TZVPD single points in PySCF, in four functionals in SMD water, and in ωB97M-V also in C-PCM and a vacuum, 6 runs (6 to 16 atoms): 39 to 434 s each on 4 vCPUs (AMD EPYC, Intel Xeon).", "search by a learned potential (OrbMol-v2) plus a model of solvation, 2 runs (6 to 7 atoms): 18 to 141 s each on 4 vCPUs (AMD EPYC).", "vibrations by B3LYP-D4 in C-PCM water, in PySCF, 2 runs (6 to 7 atoms): 21 to 86 s each on 4 vCPUs (AMD EPYC).", "relaxation of the lowest candidates by B3LYP-D4 in C-PCM water, in PySCF (16 atoms): 269 s on 8 vCPUs (Intel Xeon)."]}